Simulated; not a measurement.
{"formula": "MnZrSnO6", "space_group": "P4_2nm", "property": "lattice thermal conductivity", "of": {"temperature_K": 300}, "method": {"name": "the phonons' Boltzmann equation with three-phonon, four-phonon and isotope scattering but none by spins, and wave-like tunnelling between branches, on forces from r²SCAN+U", "program": "The DFT code, phono3py 4.13 and FourPhonon 1.3, with our own scripts for the force constants", "known_error": "In our test of r²SCAN near 300 K on 44 crystals that are bonded in three dimensions, it lay typically 13% above single crystals' measured values and 50% above polycrystals', and one in ten was off by a factor of 2. None of those was a metal or a magnet, or held hydrogen."}, "notes": ["The conductivity is a mean over directions, for the perfect lattice as it is at 0 K, whether or not that survives to this temperature.", "The force constants were fitted to the forces in 40 randomly displaced supercells, with Born charges found by perturbation theory with PBEsol+U, on the crystal as relaxed in that, with a U of 3.9 eV on Mn.", "The forces are those of the antiferromagnetic state that was calculated, at 0 K. Heat that the spins carry is left out, and so is their scattering of phonons. That scattering would lower the lattice's part, above all where the spins are disordered. In our test at 300 K, MnF₂, MnO and MnTe, and NiO and Fe₂O₃ with a U, came out at 0.7 to 1.4 times their measured conductivities, but Cr₂O₃ at 3.4 times.", "The strongest bonds set the cubic forces' share, which says little of a loosely held atom.", "The carriers' medians are weighted by the heat that each mode carries, and that of the free path needn't be the product of the other two. These medians follow whichever modes still carry the heat, so more scattering can raise them.", "Branches are counted from the lowest at each wavevector.", "The phonons' mesh has 405 wavevectors, and a listed mode's share of the heat is that of all its equivalent wavevectors together. The modes nearest Γ also stand for the longer waves that the mesh misses, so their shares, and those of the lowest frequencies, depend on the mesh.", "Tunnelling between branches is in the conductivity, and is left out of the shares of the heat and of the medians.", "The crystal is taken as perfectly ordered, and any mixing of its elements on one kind of site, as in a solid solution, would usually lower the conductivity, and greatly if their masses differ widely.", "The heat capacity and the diffusivity too are the vibrations' alone.", "Wavevectors q are in the reciprocal axes of the conventional cell.", "The values leave out spin–orbit coupling.", "The remaining notes are on the crystal's structure and ground state.", "In our tests on oxides, the gap in r²SCAN with a U missed measured ones by 0.5 eV on average, and was about as often too wide as too narrow.", "r²SCAN+U can choose the wrong magnetic order, or give one to a crystal that really has none."], "values": {"conductivity_W_per_m_K": 15, "conductivity_by_axis_W_per_m_K": {"a": 15, "b": 15, "c": 16}, "isotopically_pure_conductivity_W_per_m_K": 16, "conductivity_in_100_nm_grains_W_per_m_K": 9.1, "conductivity_by_axis_within_one_100_nm_grain_W_per_m_K": {"a": 9.6, "b": 9.6, "c": 8.2}, "frequency_below_which_heat_is_carried_in_100_nm_grains_cm-1": {"50%": 112, "90%": 256}, "percent_of_heat_by_the_lowest_three_branches_in_100_nm_grains": 50, "lattice_thermal_diffusivity_mm2_per_s": 5.7, "isochoric_heat_capacity_MJ_per_m3_K": 2.7, "heat_carriers": {"median_free_path_nm": 50, "median_speed_km_per_s": 3.8, "median_lifetime_ps": 12, "percent_of_heat_capacity_that_carries_half_the_heat": 0.95}, "frequency_below_which_heat_is_carried_cm-1": {"50%": 84, "90%": 210}, "percent_of_heat_by_frequency_cm-1": {"0 to 50": 20, "50 to 100": 40, "100 to 150": 21, "150 to 200": 8, "200 to 250": 4, "250 to 300": 3, "over 300": 3}, "percent_of_heat_by_branch": {"1": 27, "2": 18, "3": 21, "4": 6, "5": 7, "6": 3, "7 to 54": 19}, "modes_that_carry_the_most_heat": [{"branch": 3, "at": "q = (1/9, 0, 1/5)", "equivalent_wavevectors": 8, "frequency_cm-1": 82, "speed_km_per_s": 7.5, "lifetime_ps": 24, "percent_of_heat": 5.5}, {"branch": 1, "at": "q = (1/9, 0, 0)", "equivalent_wavevectors": 4, "frequency_cm-1": 33, "speed_km_per_s": 4.1, "lifetime_ps": 110, "percent_of_heat": 4.5}, {"branch": 3, "at": "q = (0, 0, 1/5)", "equivalent_wavevectors": 2, "frequency_cm-1": 62, "speed_km_per_s": 8.5, "lifetime_ps": 54, "percent_of_heat": 4.3}, {"branch": 1, "at": "q = (1/9, 0, 1/5)", "equivalent_wavevectors": 8, "frequency_cm-1": 43, "speed_km_per_s": 3.9, "lifetime_ps": 58, "percent_of_heat": 3.6}, {"branch": 3, "at": "q = (1/9, 0, 0)", "equivalent_wavevectors": 4, "frequency_cm-1": 53, "speed_km_per_s": 6.6, "lifetime_ps": 30, "percent_of_heat": 3.3}, {"branch": 2, "at": "q = (1/9, 0, 1/5)", "equivalent_wavevectors": 8, "frequency_cm-1": 53, "speed_km_per_s": 4.9, "lifetime_ps": 22, "percent_of_heat": 2.2}, {"branch": 2, "at": "q = (1/9, 0, 0)", "equivalent_wavevectors": 4, "frequency_cm-1": 46, "speed_km_per_s": 5.7, "lifetime_ps": 27, "percent_of_heat": 2.2}, {"branch": 1, "at": "q = (1/9, 1/9, 1/5)", "equivalent_wavevectors": 8, "frequency_cm-1": 41, "speed_km_per_s": 3.2, "lifetime_ps": 54, "percent_of_heat": 2.2}], "heat_capacity_weighted_anharmonic_linewidth_percent_of_frequency": 1.2, "cubic_forces_at_classical_thermal_displacements_percent_of_harmonic": 13, "four_phonon_percent_of_heat_carrying_phonons_scattering": 3, "tunnelling_percent_of_conductivity": 3}, "structure": {"cell": {"a": 4.69, "c": 9.326}, "sites": [["Mn", "2a", 0, 0, 0], ["Zr", "2a", 0, 0, 0.3327], ["Sn", "2a", 0, 0, 0.6655], ["O", "4c", 0.1855, 0.1855, 0.8429], ["O", "4c", 0.1898, 0.1898, 0.155], ["O", "4c", 0.2102, 0.2102, 0.5006]], "relaxed_in": "r²SCAN+U (U = 1.7 eV on Mn)", "starting_structure": "a calculated one from the Alexandria database"}, "ground_state": {"method": "r²SCAN+U", "program": "dft", "energy_above_hull_meV_per_atom": 84, "magnetic_order": "antiferromagnetic"}, "notes_on_the_results": {"notes": ["The conductivity would be 4% higher without four-phonon scattering, and 1% higher in the relaxation-time approximation.", "Our own correction for the longest sound waves, which phono3py's mesh samples poorly, gives 14% of the conductivity.", "The grains' walls are taken to scatter every phonon. The conductivity in grains includes 0.41 W/(m K) of tunnelling, which was calculated again with the walls' scattering added to the modes' widths. The values by axis within one grain include tunnelling.", "By the fitted force constants, the lowest optical mode at Γ is 86 cm⁻¹, moving the atoms mostly perpendicular to c, with 56% of its kinetic energy on Zr and 37% on Sn; and the lowest mode of the waves that double the cell, at M, is 61 cm⁻¹, moving the atoms mostly perpendicular to c, with 51% of its kinetic energy on Zr, 32% on Sn and 16% on O. A mode can be low because its atoms are heavy, so these shares needn't show which atom is held most loosely.", "A separate calculation of its harmonic spectrum, by frozen waves, found no imaginary mode at its own wavevectors."]}, "run_times": {"this_property": ["Drawing of randomly displaced supercells: 4 s on 4 vCPUs (AMD EPYC).", "r²SCAN+U single point, 44 runs (spin-polarised): from 38 s (108 atoms, 6 k-points) to 5.0 min (180 atoms, 12 k-points) on 16 vCPUs, summing to 63 min.", "PBEsol+U single point (36 atoms, 32 k-points, spin-polarised): 22 s on 4 vCPUs (AMD EPYC).", "PBEsol+U single point (36 atoms, 100 k-points, spin-polarised): 19 s on 16 vCPUs (AMD EPYC).", "PBEsol+U relaxation (36 atoms, 32 k-points, spin-polarised, 5 steps): 21 s on 16 vCPUs (AMD EPYC).", "PBEsol+U single point with band energies, 2 runs (36 atoms, 100 k-points, spin-polarised): 17 s (bands at 3 k-points) and 43 s (bands at 39 k-points) on 16 vCPUs.", "PBEsol+U DFPT permittivity and Born charges with their ground state (36 atoms, 75 k-points, further k-points of its own for the field's response, spin-polarised): 2.3 min on 16 vCPUs (AMD EPYC).", "phono3py and FourPhonon, phonon Boltzmann transport with three-phonon scattering and randomly sampled four-phonon processes, after a fit of force constants to given forces (18 atoms, 405 three-phonon q-points): 2.5 min on 16 vCPUs (AMD EPYC).", "Together these used 19 vCPU-hours."]}}